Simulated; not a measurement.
{"formula": "Sc2TiAuN", "space_group": "P4/mmm", "property": "relaxed structure and formation energy", "method": {"name": "r²SCAN", "program": "our DFT code", "known_error": "On compounds other than oxides and halides in our tests, it missed measured formation enthalpies by 0.06 eV per atom and volumes by 1.6% on average. Its competing phases and elements may have used any of our builds. Put on one zero, their energies agreed within 0.13 meV per atom in nine of ten, but about one magnetic run in fifty ended in another state."}, "notes": ["A learned potential took the relaxation's first steps, and DFT finished it. No distortion of lower symmetry was looked for, except any that an order of spins or orbitals brings, so the crystal may be unstable against one.", "The values with spin–orbit coupling rest on a further run, with no atom moved. All the others leave it out. In our tests on six compounds, our DFT code and VASP differed by 0.01 eV per atom on average in the coupling's effect on the formation energy.", "The hull is built from a list of measured and predicted phases of these elements, in the same method. Most of those were relaxed by a learned potential and then loosely by DFT, which in a few left the potential's cell as it was.", "In our tests the cohesive energies of 22 transition metals missed by 0.4 eV per atom on average, and a compound carries its elements' errors in proportion.", "The states at the Fermi level are averaged over about 0.1 eV.", "The formation energy is relative to hcp Sc (ferromagnetic in r²SCAN, unlike the real metal; the moments lower that metal by about 40 meV per Sc atom), ω-Ti (lower in r²SCAN than its usual form), fcc Au and N₂ molecules.", "Our list of phases has no other structure of this formula, so none was compared."], "structure": {"cell": {"a": 4.369, "c": 4.133}, "sites": [["Sc", "2e", 0, 0.5, 0.5], ["Ti", "1a", 0, 0, 0], ["Au", "1c", 0.5, 0.5, 0], ["N", "1b", 0, 0, 0.5]], "relaxed_in": "r²SCAN", "before_relaxation": {"source": "a calculated one from the Alexandria database", "space_group": "P4/mmm", "cell": {"a": 4.41, "c": 4.135}, "sites": [["Sc", "2e", 0, 0.5, 0.5], ["Ti", "1a", 0, 0, 0], ["Au", "1c", 0.5, 0.5, 0], ["N", "1b", 0, 0, 0.5]]}}, "values": {"formation_energy_eV_per_atom": -1.233, "energy_above_hull_meV_per_atom": 42, "cohesive_energy_eV_per_atom": 5.42, "band_gap_eV": 0.0, "states_at_fermi_level_per_eV_per_atom": 0.55, "unenhanced_sommerfeld_coefficient_mJ_per_K2_per_mol_of_atoms": 1.29, "density_g_per_cm3": 7.34, "volume_Å3_per_atom": 15.78, "magnetic_order": "none", "formation_energy_with_spin_orbit_eV_per_atom": -1.255, "band_gap_with_spin_orbit_eV": 0.0, "states_at_fermi_level_with_spin_orbit_per_eV_per_atom": 0.57, "dimensions_of_bonding": 3, "is_polar": false, "nearest_neighbours_Å": {"Ti–N": 2.07, "Sc–N": 2.18, "Sc–Au": 3.01}, "neighbours": {"Sc": "2 N at 2.18 Å (180° apart), 4 Ti at 3.01 Å, 4 Au at 3.01 Å and 4 Sc at 3.09 Å", "Ti": "2 N at 2.07 Å (180° apart), 8 Sc at 3.01 Å and 4 Au at 3.09 Å", "Au": "8 Sc at 3.01 Å and 4 Ti at 3.09 Å [cuboctahedron]", "N": "2 Ti at 2.07 Å and 4 Sc at 2.18 Å [NTi₂Sc₄ octahedron]"}, "lowest_mixture_of_other_formulas": [{"formula": "Sc3AuN", "space_group": "Imma", "share_of_atoms": 0.5, "formation_energy_eV_per_atom": -1.332, "structure_is_from": "OQMD"}, {"formula": "Ti2N", "space_group": "P4_2/mnm", "share_of_atoms": 0.3, "formation_energy_eV_per_atom": -1.458, "structure_is_from": "the Materials Project"}, {"formula": "ScAu", "space_group": "Cmcm", "share_of_atoms": 0.2, "formation_energy_eV_per_atom": -0.86, "structure_is_by_analogy": true}], "energy_above_that_mixture_meV_per_atom": 42}, "notes_on_the_results": {"notes": ["The ScAu in the mixture lies 5 meV per atom below a measured form, which is in space group Pm-3m (COD 1510291).", "No lower state came from starting with parallel or opposed spins."]}, "run_times": {"relaxation_and_ground_state": ["The learned potential PET-MAD, first guess at the structure, which DFT may not use (5 atoms): 18 s on 4 vCPUs (AMD EPYC).", "Our DFT code, r²SCAN single point, 10 runs: from 6 s (5 atoms, 384 k-points, light settings) to 46 s (10 atoms, 192 k-points, spin-polarised, light settings) on 4 vCPUs (AMD EPYC), summing to 2.4 min.", "Our DFT code, r²SCAN relaxation (5 atoms, 490 k-points, 5 steps): 10 s on 4 vCPUs (AMD EPYC).", "Our DFT code, r²SCAN single point with band energies (5 atoms, 588 k-points, bands at 258 k-points): 10 s on 4 vCPUs (AMD EPYC).", "Our DFT code, r²SCAN single point with density of states (5 atoms, 250 k-points, 2,000-point k-mesh for the density of states): 14 s on 4 vCPUs (AMD EPYC).", "Our DFT code, r²SCAN+SOC single point with density of states (5 atoms, 250 k-points, 2,000-point k-mesh for the density of states): 11 s on 16 vCPUs (AMD EPYC).", "Together these used 16 vCPU-minutes."]}}